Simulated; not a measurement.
{"formula": "CuGa2", "space_group": "Fm-3m", "property": "orbital make-up of the electronic states", "method": {"name": "r²SCAN, with Löwdin's projections of the states", "program": "our DFT code", "known_error": "In our tests on 61 crystals, our DFT code and VASP agreed within 0.05 eV on a centre and 1 point on a share nine times in ten, but another choice of orbitals often changes a share by 10 to 60% of itself, and typically moves a centre by 0.1 eV, or by 0.3 for an early metal's d and 0.7 for a metal's p."}, "notes": ["Our DFT code projects the states on free atoms' orbitals, made orthogonal by Löwdin's method, and our own script averages over energy, so counts and shares are approximate.", "A shell's centre is the mean energy of the middle 80% of its filled states, over all its element's atoms, and its marks are the means around their 10% and 90% points. Its count includes its share of the bonds, so a formally empty shell has one too.", "Energies are from the Fermi level, and states are counted down to −12 eV, or −17 for Ga 4s and Ga 4p. A shell may have gaps between its marks, so its centre is a mean and needn't be a level. Weight in a distant band can pull a mark far out, and the centre too.", "Densities of states are of both spins, and are converged to about 5%, except beside narrow peaks and in dips. Those at the Fermi level are averaged over about 0.1 eV, so beside a steep edge they take in its tail.", "The rest of the states lies in shells that aren't named, such as most elements' outer s, or in no orbital, as between the atoms. Most metals' empty p shells aren't projected on, so their neighbours' counts and shares take in part of that weight."], "structure": {"cell": {"a": 5.75}, "sites": [["Cu", "4a", 0, 0, 0], ["Ga", "8c", 0.25, 0.25, 0.25]], "relaxed_in": "r²SCAN", "starting_structure": "a calculated one from the Alexandria database"}, "values": {"filled_shells": {"Cu 3d": {"electrons_per_atom": 9.6, "centre_eV": -4.03, "lower_mark_eV": -5.0, "upper_mark_eV": -3.1}, "Ga 4s": {"electrons_per_atom": 1.2, "centre_eV": -6.47, "lower_mark_eV": -9.9, "upper_mark_eV": -1.6}, "Ga 4p": {"electrons_per_atom": 2.2, "centre_eV": -3.84, "lower_mark_eV": -8.6, "upper_mark_eV": -0.7}}, "states_at_the_fermi_level_per_eV_per_atom": 0.29, "mean_states_per_eV_per_atom_in_ranges_from_the_fermi_level": {"−1.5 to 0 eV": 0.32, "−0.3 to 0 eV": 0.3, "0 to 0.3 eV": 0.29, "0 to 1.5 eV": 0.28}, "shares_at_the_fermi_level_percent": {"Ga 4p": 64, "Ga 4s": 19, "Cu 3d": 10, "the rest": 7}, "states_at_the_fermi_level_per_eV_per_atom_of_its_element": {"Cu 3d": 0.089, "Ga 4s": 0.082, "Ga 4p": 0.28}}, "ground_state": {"method": "r²SCAN", "program": "our DFT code", "energy_above_hull_meV_per_atom": 0, "magnetic_order": "none"}, "notes_on_the_results": {"notes": ["Within 1.5 eV of the Fermi level the density of states, per eV and atom and averaged over about 0.1 eV, is highest (0.37) at the lower end of that range. Within 1.5 eV of the Fermi level it is lowest (0.26) at +1.25 eV."]}, "run_times": {"this_property": ["Our DFT code, r²SCAN single point with density of states (3 atoms, 11×11×11 k-mesh, 20×20×20 k-mesh for the density of states): 6 s on 4 vCPUs (AMD EPYC)."]}}